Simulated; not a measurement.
{"formula": "BaCuScS3", "space_group": "Cmcm", "property": "point defect", "of": {"defect": "K on Ba's site"}, "method": {"name": "r²SCAN supercell at one k-point, searched from several starting structures in PBEsol, corrected for its size, and set against HSE06's band edges", "program": "VASP 6.6.1, with our DFT code for the band edges and the permittivity, and pydefect 0.10.1 for the correction", "known_error": "Twenty-four acceptors' levels were 0.26 eV from measured ones on average, and mostly too deep; formation energies were 0.5 eV off for Schottky and Frenkel pairs, nearly all in halides, and a like calculation of neutral oxygen vacancies was 0.8 eV off."}, "notes": ["Charges from +1 to −1 were calculated, in a supercell of 60 atoms whose images lie 9.8 Å apart. There, at one mean-value k-point, away from Γ, VASP relaxed eight defect structures with PBEsol, and then, with r²SCAN, the best at each charge that the defect held. A relaxation stops, often at its first step in the second functional, once it is predicted to gain under 4 meV more in the first or 8 meV in the second, and that gain is counted. One that runs out of steps may have up to 50 meV left. The size correction (after Kumagai and Oba) uses a static permittivity of 13.6 to 19.8 by axis.", "Only the nearest neighbours are listed, so longer bonds may be left out.", "The remaining notes are on the crystal's structure and ground state.", "r²SCAN puts Cu's and Ag's filled d levels too high, so such a compound's gap is typically 0.6 to 1.1 eV too narrow, and can close."], "values": {"host_band_gap_eV": 1.77, "stable_charges": [0, -1], "transition_levels": [{"charges": "0/-1", "above_valence_band_eV": 0.03, "below_conduction_band_eV": 1.74, "kind": "shallow acceptor"}], "formation_energy_with_fermi_level_at_valence_band_top_eV": {"0": 0.34, "-1": 0.38}, "formation_energy_with_fermi_level_in_mid_gap_eV": -0.51, "growth_for_these_energies": {"favours_the_defect": "most", "chemical_potentials_from_elements_at_0_K_eV": {"K": -2.38, "Ba": -5.04}, "in_equilibrium_with": ["solid CuS from the Materials Project", "solid KScS₂"]}}, "structure": {"cell": {"a": 3.894, "b": 13.446, "c": 9.804}, "sites": [["Ba", "4c", 0, 0.256, 0.25], ["Cu", "4c", 0, 0.5329, 0.25], ["Sc", "4a", 0, 0, 0], ["S", "4c", 0, 0.9375, 0.25], ["S", "8f", 0, 0.3732, 0.5544]], "relaxed_in": "r²SCAN", "starting_structure": "a calculated one from the Materials Project"}, "ground_state": {"method": "r²SCAN", "program": "our DFT code", "energy_above_hull_meV_per_atom": 0, "magnetic_order": "none"}, "notes_on_the_results": {"notes": ["Aligned by the mean electrostatic potential, HSE06's valence-band top lies 0.56 eV below r²SCAN's, and its conduction-band bottom 0.15 eV above r²SCAN's, whose gap is 1.06 eV with the supercell's settings. Unless it is said below, a deep level stays put while those edges move, so its depth changes by that edge's shift.", "The level (0/−1) is shallow: no deeper state of its hole was found by a search that began in PBEsol, and a hydrogen-like model with a calculated band mass of 0.69 free-electron masses binds it by roughly 0.032 eV.", "At a charge of −1, it has 8 S at 3.14 to 3.39 Å, 3 Cu at 3.56 to 3.75 Å and 2 Ba at 3.78 Å, where Ba had 8 S at 3.12 to 3.38 Å, 3 Cu at 3.58 to 3.72 Å and 2 Ba at 3.89 Å.", "With the Fermi level less than 1.39 eV below the conduction-band bottom its energy is below zero, so it would form until it had pushed the Fermi level back."]}, "run_times": {"this_property": ["Our DFT code, r²SCAN single point (12 atoms, 48 k-points): 8 s on 4 vCPUs (AMD EPYC).", "Our DFT code, HSE06 single point with band energies (12 atoms, 81 k-points, bands at 1 k-point): 2.0 min on 16 vCPUs (AMD EPYC).", "Our DFT code, r²SCAN single point with band energies (12 atoms, 96 k-points, bands at 4 k-points): 14 s on 4 vCPUs (AMD EPYC).", "Our DFT code, r²SCAN DFPT Γ-point phonons, permittivity and Born charges with their ground state (12 atoms, 96 k-points, further k-points of its own for the field's response): 51 s on 16 vCPUs (AMD EPYC).", "pydefect, finite-size charge corrections, 8 runs: 2 s each on 4 vCPUs, summing to 16 s.", "Its runs, timed or not, include those on the perfect crystal, and any on an element, but not those behind its hull of competing phases."]}}